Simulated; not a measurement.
{"formula": "CdSnP2", "space_group": "I-42d", "property": "an insulator's gap by self-consistent GW, the same whatever the starting functional", "method": {"name": "QSGW, starting from the crystal as relaxed in r²SCAN+rVV10", "program": "VASP 6.6.1; our DFT code", "as_run": ["QSGW, by VASP on top of our DFT code's G₀W₀, on the structure that r²SCAN+rVV10 relaxed in our DFT code, without spin–orbit coupling or phonons. Starting from HSE06, the levels and orbitals are iterated in both G and the screening."], "by_quantity": ["band gap, least direct gap: QSGW"], "in_general": "Quasiparticle self-consistent GW iterates the levels and orbitals until they reproduce themselves, so it doesn't depend on the starting functional. Its screening lacks the attraction between electrons and holes and is too weak, so its gaps were 0.55 eV wider than measured ones on average over 154 crystals (Großmann and colleagues, 2025). Spin–orbit coupling and phonons, which both narrow gaps, are left out. Our DFT code calculates the first step and VASP the further cycles. Our own scripts extrapolate the first step in plane waves and k-points, add the cycles' change, corrected for their coarse mesh, and interpolate onto denser bands."}, "notes": ["QSGW, by VASP on top of our DFT code's G₀W₀, on the structure that r²SCAN+rVV10 relaxed in our DFT code, without spin–orbit coupling or phonons. Starting from HSE06, the levels and orbitals are iterated in both G and the screening.", "Spin–orbit coupling on Sn can narrow the gap by tenths of an eV or more where its p or d states form a band edge, above all a degenerate one."], "values": {"band_gap_by_QSGW_in_eV": 1.32, "least_direct_gap_by_QSGW_in_eV": 1.32}, "structure": {"cell": {"a": 5.911, "c": 11.551}, "sites": [["Cd", "4a", 0, 0, 0], ["Sn", "4b", 0, 0, 0.5], ["P", "8d", 0.2571, 0.25, 0.125]], "relaxed_in": "r²SCAN+rVV10", "starting_structure": "a calculated one from the Materials Project"}, "notes_on_the_results": {"notes": ["Band gap by QSGW: 1.32 eV, direct, at Γ.", "Between the two edge states HSE06 gives a gap of 1.20 eV, one step of GW from it gives 1.33 and QSGW gives 1.32."], "on_the_method": {"caveats": ["The numerical error is about ±0.09 eV, its largest part from the first step's extrapolations."], "uncertainty_of_the_calculation": {"band gap": "0.09 eV"}}}, "run_times": {"this_calculation": ["Our DFT code, G₀W₀@HSE06 quasiparticle energies with their ground state (8 atoms, 32 k-points, 502 bands, 100 eV screening cutoff): 11 min on 4 vCPUs (AMD EPYC).", "Our DFT code, G₀W₀@HSE06 quasiparticle energies with their ground state (8 atoms, 75 k-points, 502 bands, 100 eV screening cutoff): 9.4 min on 16 vCPUs (AMD EPYC).", "Our DFT code, G₀W₀@r²SCAN quasiparticle energies with their ground state, 4 runs (8 atoms, 4 k-points): from 39 s (502 bands, 100 eV screening cutoff) to 66 min (1,973 bands, 260 eV screening cutoff) on 4 vCPUs, summing to 71 min.", "Our DFT code, r²SCAN+rVV10 single point with band energies (8 atoms, 147 k-points, bands at 11 k-points): 18 s on 4 vCPUs (AMD EPYC)."]}}